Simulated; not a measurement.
{"formula": "CrSnSbO6", "space_group": "P4_2nm", "property": "a calculation that gave no result", "of": {"calculation": "magnetocrystalline anisotropy", "settings": {"functional": "r2SCAN", "self-consistent": false}}, "method": {"name": "magnetocrystalline anisotropy, for the crystal as relaxed in r²SCAN+U (U = 1 eV on Cr)", "program": "dft"}, "notes": ["The remaining notes are on the crystal's structure and ground state.", "In our tests on oxides, the gap in r²SCAN with a U missed measured ones by 0.5 eV on average, and was about as often too wide as too narrow.", "r²SCAN+U can choose the wrong magnetic order, or give one to a crystal that really has none."], "structure": {"cell": {"a": 4.654, "c": 9.33}, "sites": [["Cr", "2a", 0, 0, 0], ["Sn", "2a", 0, 0, 0.3325], ["Sb", "2a", 0, 0, 0.666], ["O", "4c", 0.1884, 0.1884, 0.8322], ["O", "4c", 0.197, 0.197, 0.5044], ["O", "4c", 0.1973, 0.1973, 0.1627]], "relaxed_in": "r²SCAN+U (U = 1 eV on Cr)", "starting_structure": "a calculated one from the Materials Project"}, "ground_state": {"method": "r²SCAN+U", "program": "dft", "energy_above_hull_meV_per_atom": 0, "magnetic_order": "antiferromagnetic"}, "notes_on_the_results": {"notes": ["The anisotropy is not settled, since the spins' response to spin–orbit coupling comes out unstable. An unstable response may be the method's fault, or the calculated collinear order may be no minimum."]}, "run_times": {"this_calculation": ["r²SCAN single point with force-theorem magnetic anisotropy, stopped by an error, 3 runs (36 atoms, 45 k-points, spin-polarised): 99 s to 3.0 min each on 16 vCPUs (AMD EPYC), summing to 6.8 min."]}}